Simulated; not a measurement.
{"formula": "FrTi2Cl7", "space_group": "P2_1/m", "property": "altermagnetism and spin splitting", "method": {"name": "r²SCAN+U+rVV10 (U = 1.4 eV on Ti)", "program": "dft", "known_error": "Its classing of a given order agreed with a second analysis for all 137 antiferromagnets in our tests, so it is as sure as the calculated order and structure."}, "notes": ["The values leave out spin–orbit coupling.", "The remaining notes are on the crystal's structure and ground state.", "Nearly all the compounds of Fr from which the hull is built are copies of like elements' compounds, so a missing competing phase is likelier than usual.", "In our tests on five chlorides and bromides, the gap in r²SCAN with a U was up to 1.5 eV too narrow.", "r²SCAN+U+rVV10 can choose the wrong magnetic order, or give one to a crystal that really has none.", "A U can give moments to a compound with one d electron that really has none, as it does the metal SrVO₃, and VO₂, whose ions really pair."], "caution": "The crystal's structure or ground state is in some doubt; see the notes after the results.", "values": {"is_altermagnet": false, "largest_spin_moment_within_a_sphere_μB": 0.79, "best_other_order_less_best_altermagnet_meV_per_magnetic_atom": -5.2}, "structure": {"cell": {"a": 6.306, "b": 11.75, "c": 7.297, "beta": 91.09}, "sites": [["Fr", "2e", 0.0584, 0.25, 0.3617], ["Ti", "4f", 0.4066, 0.1105, 0.8556], ["Cl", "2e", 0.1092, 0.25, 0.8635], ["Cl", "2e", 0.5643, 0.25, 0.6416], ["Cl", "2e", 0.5532, 0.25, 0.088], ["Cl", "4f", 0.2549, 0.0048, 0.6282], ["Cl", "4f", 0.2654, 0.5011, 0.1096]], "relaxed_in": "r²SCAN+U+rVV10 (U = 1.4 eV on Ti)", "starting_structure": "a guess, made by putting other elements into another crystal's structure, with its cell estimated from like compounds, by learned potentials and a fit to DFT's volumes"}, "ground_state": {"method": "r²SCAN+U+rVV10", "program": "dft", "energy_above_hull_meV_per_atom": 7, "magnetic_order": "antiferromagnetic"}, "notes_on_the_results": {"notes": ["In the calculated order, spins are parallel out to 3.28 Å, and opposed in all of the Ti–Ti pairs at 3.53 Å. The real crystal's pattern can be another.", "It isn't an altermagnet, since an inversion takes one spin's atoms to the other's, which makes the two spins' bands the same at every k-point. Of the orders that were searched, the best altermagnet lies 5.2 meV per Ti higher. That compares the best order of each sort on the structure and k-points of the search's rougher runs, and so leaves out what each gains by relaxing.", "The remaining notes are on the crystal's structure and ground state.", "The crystal lies 7 meV per atom above another structure of this formula, one built by analogy with a form of CsTi₂Cl₇, in space group P2/c."]}}